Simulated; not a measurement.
{"step": "Ir(CH2CHCH2)(CO)3* → Ir(CH2CHCH)(CO)3* + H*", "face": "Ir(100)", "about": "Part of a network of reactions for the thermal atomic layer deposition of Ir on itself. The slab was cut from the crystal at rev-vdW-DF2's lattice (a = 3.859 Å), and is 7.7 Å thick, with its lowest 60% of atoms held. In rev-vdW-DF2 its surface energy is 22% above that of the lowest face that was tried, (111). In rev-vdW-DF2's tests of this slab with Cl, CO and an adatom, a finer k-mesh than the energies' moved an energy of adsorption by up to 0.009 eV (0.5%), a wider cell (where the site was the same) by 0.02 eV (0.9%), and more held layers by 0.06 eV (3.3%), where the percentages are of those energies' mean size. This face is as it was cut. A real clean Ir(100) takes on a denser, nearly hexagonal top layer, which many adsorbates undo, and which wasn't calculated.", "method": "Plane-wave PAW DFT in our DFT code. rev-vdW-DF2 made the structures and vibrations, from starts that learned potentials proposed, and r²SCAN+rVV10, optB88-vdW and RPBE are single points on those structures. optB88-vdW is close kin to rev-vdW-DF2, so their agreement shows little, and RPBE has no dispersion, so it binds large fragments too weakly. A star marks what is adsorbed. Each fragment is alone in its cell on a clean face, where a film that grows is crowded and rough. Energies are electronic, with no zero-point energy unless they say so. The slab is Ir125, with its lowest 75 atoms held, in a cell of 1.86 nm² by 25 Å, with a dipole correction. Its k-mesh is 2×2 shifted for structures and 3×3 shifted for energies, which are extrapolated from a Gaussian smearing of 0.2 eV. Each energy had a search for lower electronic states. rev-vdW-DF2's also tested for a magnet, and the other methods have spin only where it found one. Wavenumbers are with the slab held still, so by the reduced mass the stretch of a bond to one of its atoms is too low, by up to about half where that atom is much the lighter. Reactants and products are each at their lowest found, and apart, from runs that aren't among those timed here. For a metal complex that any cycle doses, a whole silane, H2, O2, O3 and N2O, that is only among the forms in which it lands from the gas. Free molecules and solids were relaxed in rev-vdW-DF2 too, in cells and meshes of their own, and each method has one cutoff for them and the slab. Atoms count as bonded within 1.22 times the sum of their covalent radii plus 0.1 Å, and hollows of different stacking aren't told apart.", "search": "The learned potential PET-MAD began 18 scans and 40 guesses with the bonds half made, and refined the lowest, which it also tried at 24 other places. Another learned potential climbed from 32 copies of the lowest tops. DFT tried 2 of the lowest paths, and a lower one may exist. Moves between sites and conformers are taken to be faster than the step. One calculator jumped between all these structures, which is the likely cause of any warning on its trajectory's energy.", "known_errors": ["Against 15 barriers of small molecules on Ru, Rh, Ir and NiAl, derived from measurements (three are those of functionals that match molecular beams, one of them RPBE), the mean absolute error was 0.41 eV (46% of the mean size) in rev-vdW-DF2, 0.50 (55%) in r²SCAN+rVV10, 0.35 (39%) in optB88-vdW and 0.16 (18%) in RPBE. On average rev-vdW-DF2 put the 7 from the gas 0.56 eV (77%) too low, the 5 splittings on the surface 0.29 eV (31%) too low and the 3 recombinations 0.28 eV (22%) too high. In rev-vdW-DF2, 29 differences between them of over 0.2 eV (0.87 on average) were 58% off, and 86% had the right sign. So rev-vdW-DF2 missed our pass mark (0.2 eV and 25%, with differences under 50% off and 85% right in sign). RPBE met it. Trends between faces are barely tested. No measured case had a halogen, a precursor or a large ligand, or was on Mo or a silicide.", "In all 26 whole reactions that were checked against tabulated enthalpies (of metal halides, carbonyls and RuO₄), all four methods put the way from the gaseous precursor to the film too far uphill, by a mean 1.6 to 1.9 eV a molecule (47% to 57% of the mean size). Their spread doesn't show this error, and how it's shared among the steps is unknown.", "A random 162 steps were searched again on PET-MAD alone, about three times as hard and from another seed. In rev-vdW-DF2 its top was over 0.1 eV lower (about 14% of a typical barrier) in 24, and that much higher in 11. Only 10 of the lower ones were converged saddles that lead to the products, and those were at most 0.5 eV lower.", "As a test of the program alone, VASP made r²SCAN+rVV10 single points on the same structures for 1099 steps of smaller fragments without spin. Its barriers differed from our DFT code's by a mean 0.004 eV (0.6% of their mean size), and by at most 0.03."], "outcome": "The top is a saddle that was converged on DFT's forces, with a negative curvature along its mode. DFT relaxations from its two sides gave the structures before and after it. Those could stop at 0.05 eV/Å, so either may be a shelf and no true minimum.", "top_above_the_reactants_eV": {"rev-vdW-DF2": 0.5, "r²SCAN+rVV10": 0.44, "optB88-vdW": 0.66, "RPBE": 0.63, "range": "0.22 eV, 39% of their mean size (0.22 eV without RPBE)"}, "top_above_the_free_molecule_eV": {"rev-vdW-DF2": -4.61, "r²SCAN+rVV10": -5.34, "optB88-vdW": -4.34, "RPBE": -2.36, "range": "2.98 eV, 72% of their mean size (1.00 eV without RPBE)", "signs": "agree"}, "reaction_energy_eV": {"rev-vdW-DF2": -0.47, "r²SCAN+rVV10": -0.56, "optB88-vdW": -0.38, "RPBE": -0.38, "range": "0.18 eV, 40% of their mean size (0.18 eV without RPBE)", "signs": "agree"}, "rates": {"about": "By transition-state theory, at kT/h over the highest in free energy of the top and the two sides, with no tunnelling, diffusion or count of equivalent paths. Where two fragments meet, a constant is per site, and is to be multiplied by both coverages. The adsorbate's atoms vibrate harmonically on a rigid slab, with imaginary modes and those under 50 cm⁻¹ raised to that, which understates the entropy of what is loosely bound.", "°C": [200, 300, 400], "forward": {"rev-vdW-DF2_zero_point_change_to_the_top_eV": -0.2, "rev-vdW-DF2_prefactor_over_the_top_at_300_°C_per_s": "5.7e+12", "log10_rate_constant_per_s": {"rev-vdW-DF2": [9.5, 10.1, 10.5], "r²SCAN+rVV10": [10.2, 10.7, 11.0], "optB88-vdW": [7.9, 8.8, 9.4], "RPBE": [8.1, 9.0, 9.6], "range": [2.3, 1.9, 1.6], "range_without_RPBE": [2.3, 1.9, 1.6]}}, "backward": {"rev-vdW-DF2_zero_point_change_to_the_top_eV": -0.04, "rev-vdW-DF2_prefactor_over_the_top_at_300_°C_per_s": "3.5e+12", "log10_rate_constant_per_s": {"rev-vdW-DF2": [2.5, 4.3, 5.5], "r²SCAN+rVV10": [2.3, 4.1, 5.4], "optB88-vdW": [1.9, 3.8, 5.1], "RPBE": [2.2, 4.0, 5.3], "range": [0.6, 0.5, 0.4], "range_without_RPBE": [0.6, 0.5, 0.4]}}, "from_the_gas": {"about": "Of an ideal gas that is trapped at every collision, and then either leaves or takes this step, on 15 sites a nm².", "collisions_per_site_and_s_at_10_Pa": [4500.0, 4100.0, 3800.0], "log10_chance_per_collision": {"rev-vdW-DF2": [0.0, 0.0, 0.0], "r²SCAN+rVV10": [0.0, 0.0, 0.0], "optB88-vdW": [0.0, 0.0, 0.0], "RPBE": [0.0, 0.0, 0.0], "range": [0.0, 0.0, 0.0], "range_without_RPBE": [0.0, 0.0, 0.0]}}}, "in_rev-vdW-DF2": {"apart": {"Ir(CH2CHCH2)(CO)3*": "Ir to 4 Ir; C to 1 Ir (×4)", "Ir(CH2CHCH)(CO)3*": "Ir to 4 Ir; C to 1 Ir (×5)", "H*": "H to 2 Ir"}, "along_the_path": {"before": {"eV_against_the_top_on_the_structures_mesh": -0.04, "parting_C2–H4_Å": 1.21, "bonded": "Ir to 4 Ir; C to 2 Ir (×2); H to 1 Ir (×2); C to 1 Ir (×2)"}, "top": {"eV_against_the_top_on_the_structures_mesh": 0.0, "parting_C2–H4_Å": 1.45, "bonded": "Ir to 4 Ir; C to 2 Ir (×2); H to 1 Ir (×2); C to 1 Ir (×2)"}, "after": {"eV_against_the_top_on_the_structures_mesh": -0.69, "parting_C2–H4_Å": 2.86, "bonded": "Ir to 4 Ir; C to 2 Ir (×2); H to 2 Ir; H to 1 Ir; C to 1 Ir (×2)"}}, "at_the_top": {"bonds_to_the_slab_Å": {"Ir1–Ir(s)": [2.69, 2.73, 2.75, 2.85], "C2–Ir(s)": [2.11, 2.2], "H4–Ir(s)": [1.67], "C5–Ir(s)": [2.15, 2.46], "H6–Ir(s)": [1.93], "C10–Ir(s)": [2.02], "C12–Ir(s)": [2.02]}, "own_bonds_Å": {"C2–C5": 1.51, "C5–H6": 1.18, "Ir1–C7": 2.22, "C5–C7": 1.52, "Ir1–C10": 2.08, "C10–O11": 1.18, "Ir1–C12": 2.08, "C12–O13": 1.18, "Ir1–C14": 1.89, "C14–O15": 1.15}, "bader_charge_e": -0.46, "bader_charges_e": {"Ir1": 0.45, "C2": -0.23, "C5": -0.15, "C7": -0.09, "C10": 0.82, "O11": -1.08, "C12": 0.82, "O13": -1.08, "C14": 0.99, "O15": -1.08}, "work_function_eV": {"clean": 5.81, "with_it": 5.64}, "d_band_centre_of_the_bonded_atoms_when_clean_eV": -2.03, "largest_move_of_a_slab_atom_Å": 0.14, "wavenumbers_cm-1": "666i 46 49 65 67 89 91 137 162 214 220 267 286 325 378 400 403 417 437 441 462 479 498 505 534 575 640 737 866 907 958 1034 1059 1092 1131 1258 1396 1797 1821 1892 2023 2117 2918 2967 3038", "structure_Å": "Ir1 0.00 0.00 1.99; C2 2.64 -3.39 1.62; H3 2.91 -3.91 2.55; H4 1.34 -4.02 1.76; C5 2.39 -1.90 1.75; H6 3.44 -1.36 1.87; C7 1.52 -1.35 2.87; H8 0.97 -2.16 3.37; H9 2.07 -0.75 3.60; C10 1.50 1.44 2.12; O11 2.14 1.93 2.98; C12 -1.34 -1.58 2.12; O13 -1.76 -2.28 2.98; C14 -0.76 0.71 3.56; O15 -1.24 1.15 4.51; Ir(s) -1.51 -1.34 0.12; Ir(s) -1.49 1.45 0.04; Ir(s) 1.28 -1.32 0.01; Ir(s) 1.30 1.50 0.11; Ir(s) 1.19 -4.05 0.09; Ir(s) 3.97 -3.99 0.09; Ir(s) 4.03 -1.23 0.04"}}, "notes": ["Whatever has over nine atoms other than H is in a wider cell than the rest. Each energy is taken against its own cell's clean slab."], "doubts": ["Some of these results are doubtful; see the notes after them."], "notes_on_the_results": {"doubts": ["On PET-MAD the molecule broke as it landed in 25 of 112 tries, so it probably also has a faster way to split than this one."]}, "run_times": ["a search for a fragment's poses with the learned potential PET-MAD (140 atoms): 1,876 s on 16 vCPUs (AMD EPYC).", "a search for a step's saddles with the learned potential PET-MAD (140 atoms): 1,095 s on 16 vCPUs (AMD EPYC).", "rev-vdW-DF2 search for a saddle and its ends in our DFT code, with the learned potential PET-MAD choosing the steps (140 atoms): 1,926 s on 16 vCPUs (Intel Xeon).", "rev-vdW-DF2 relaxation of a slab in our DFT code (125 atoms): 186 s on 16 vCPUs (Intel Xeon).", "a run of our DFT code that needed more memory, 2 runs (125 to 140 atoms): 270 to 450 s each on 16 vCPUs (AMD EPYC, Intel Xeon).", "rev-vdW-DF2 single point on a slab in our DFT code, with a search for lower electronic states, 2 runs (125 to 140 atoms): 549 to 863 s each on 32 vCPUs (AMD EPYC, Intel Xeon).", "r²SCAN+rVV10 single point on a slab in our DFT code, with a search for lower electronic states, 2 runs (125 to 140 atoms): 405 to 661 s each on 16 vCPUs (AMD EPYC).", "optB88-vdW single point on a slab in our DFT code, with a search for lower electronic states, 2 runs (125 to 140 atoms): 155 to 534 s each on 16 vCPUs (AMD EPYC, Intel Xeon).", "RPBE single point on a slab in our DFT code, with a search for lower electronic states, 2 runs (125 to 140 atoms): 193 to 231 s each on 16 vCPUs (AMD EPYC, Intel Xeon).", "rev-vdW-DF2 single point on a slab in our DFT code, with a search for lower electronic states (125 atoms): 291 s on 16 vCPUs (Intel Xeon).", "searches for saddles and their ends with a learned potential, and not DFT (140 atoms): 19 s on one shared H100.", "rev-vdW-DF2 force constants of an adsorbate by finite differences in our DFT code, 3 runs (140 atoms): 1,612 to 4,913 s each on 16 vCPUs (AMD EPYC, Intel Xeon)."]}